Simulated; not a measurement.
{"material": "AlN with In on 8.33% of the cation sites and La on 8.33% of the cation sites, stress-free", "wanted": "its permittivity, stiffness and piezoelectric constants", "series": ["AlN with 4 X on cation sites and 4 La on cation sites, in a cell of 48 formula units, stress-free: the element X changes", "AlN with 4 In on cation sites and 4 X on cation sites, in a cell of 48 formula units, stress-free: the element X changes", "AlN with n In on cation sites and n La on cation sites, in a cell of 48 formula units, stress-free: the number n changes"], "method": "Plane-wave PAW DFT in our DFT code, at 0 K, in a neutral periodic cell of 48 formula units, Al40In4La4N48, with a smooth cutoff centred at 570 eV (510 in HSE06). Structures were searched with the learned potential PET-MAD, and relaxed on the forces of r²SCAN+rVV10. The cations are in one fixed quasi-random arrangement. The cell's a and c are relaxed, and it keeps its hexagonal shape. Values in r²SCAN, PBEsol, LDA and HSE06 are each relaxed again in that functional, on its own lattice. Gaps are between the last filled and the first empty level on four k-points that include Γ, after a search for lower electronic states. Optical permittivities and Born charges are by perturbation theory, on k-points that our DFT code refines. The ions' harmonic response, the stiffness and the Berry phases are by finite differences on the k-point (¼, ¼, ¼), and in HSE06 on those four points.", "definitions": "Permittivities are relative and at fixed strain, stiffnesses are at fixed field, and piezoelectric constants are the proper ones. All are those of one domain, with no part from moving walls, hopping defects or a change of phase. Axis 3 is c, from a cation to the anion that it bonds along c, and the tensors are averaged about it. d33f = e33/C33 and e31f = e31 − e33·C13/C33 are a clamped film's, kt² = e33²/(e33² + ε₀·ε33·C33), and the sound speed is the longitudinal one at open circuit. The effective polar frequency is that at which one vibration with all the Born charges' strength would give the ions' part of the permittivity. The shifts are means along axis 3, for a field or a strain along it, and linearity is tested only there. Coordinations are Hoppe's effective ones.", "known_errors": ["Mean errors of r²SCAN+rVV10 against measurements at room temperature, with marks that were set beforehand: undoped wurtzites' stiffness, 5% on 15 values (mark 10%); undoped wurtzites' piezoelectric constants, 17% on 6 values (mark 20%); undoped wurtzites' static permittivity, 8% on 5 values (mark 15%); AlScN's stiffness, 5% on 14 values (mark 10%) and 8% on 6 changes with doping (mark 50%); AlScN's piezoelectric constants e, 10% on 11 values (mark 20%) and 22% on 2 changes with doping (mark 50%); AlScN's piezoelectric constants d, 13% on 7 values (mark 30%); d33 in wurtzite alloys other than AlScN, 57% on 4 values (mark 30%), which misses; their gain in d33, 37% on 6 changes with doping (mark 50%); AlN alloys' coupling, 36% on 7 values (mark 30%) and 65% on 2 changes with doping (mark 50%), which misses; AlN alloys' sound speed, 6% on 5 values (mark 7%) and 20% on 3 changes with doping (mark 50%); AlN alloys' static permittivity, 19% on 8 values (mark 20%); wurtzites' optical permittivity, 12% on 11 values (mark 10%) and 37% on 5 changes with doping (mark 50%), which misses.", "For AlN and its alloys alone, the sizes were off by these amounts: static permittivity −35 to +15% (9 values); constants e −13 to +24% (14 values); constants d −22 to +28% (9 values); coupling −4 to +94% (7 values); stiffness −16 to +14% (19 values); optical permittivity −6 to −3% (3 values).", "Most alloys' measured values are films' or resonators', and laboratories differ by up to about half, so that error may not all be the method's. Strained films, GaN's piezoelectric constants and hosts other than AlN, GaN and ZnO weren't checked against measurements.", "Against denser k-meshes, in three alloys, the semilocal permittivities, stiffnesses and e33 moved by 0.2% at most, and the shears' e by under 2%.", "In 8 polar cells VASP, along our DFT code's patterns of shifts, differed on average by 12.6% in the ions' part of ε33, 1.2% in e33 and 0.3% in C33.", "In 12 nitride alloys, the standard deviation between two or three quasi-random arrangements was 0 to 8% in e33, 1 to 12% in d33f and 0 to 5% in ε33."], "phases": {"wurtzite": {"static_permittivity_33": {"r²SCAN+rVV10": 11.47, "r²SCAN": 11.51, "PBEsol": 12.23, "LDA": 11.94, "HSE06": 11.26}, "static_permittivity_11": {"r²SCAN+rVV10": 9.84, "r²SCAN": 9.86, "PBEsol": 10.46, "LDA": 10.26, "HSE06": 9.62}, "optical_permittivity_33": {"r²SCAN+rVV10": 5.03, "r²SCAN": 5.0, "PBEsol": 5.51, "LDA": 5.41, "HSE06": 4.84}, "optical_permittivity_11": {"r²SCAN+rVV10": 4.9, "r²SCAN": 4.88, "PBEsol": 5.36, "LDA": 5.27, "HSE06": 4.72}, "e33_C_per_m2": {"r²SCAN+rVV10": 1.46, "r²SCAN": 1.41, "PBEsol": 1.53, "LDA": 1.6, "HSE06": 1.44}, "e31_C_per_m2": {"r²SCAN+rVV10": -0.58, "r²SCAN": -0.56, "PBEsol": -0.61, "LDA": -0.64, "HSE06": -0.58}, "e15_C_per_m2": {"r²SCAN+rVV10": -0.48, "r²SCAN": -0.45, "PBEsol": -0.49, "LDA": -0.52, "HSE06": -0.46}, "d33_pm_per_V": {"r²SCAN+rVV10": 6.3, "r²SCAN": 6.1, "PBEsol": 7.4, "LDA": 7.4, "HSE06": 6.3}, "d31_pm_per_V": {"r²SCAN+rVV10": -2.7, "r²SCAN": -2.6, "PBEsol": -3.2, "LDA": -3.2, "HSE06": -2.7}, "d15_pm_per_V": {"r²SCAN+rVV10": -5.4, "r²SCAN": -5.1, "PBEsol": -6.1, "LDA": -6.3, "HSE06": -5.1}, "d33f_pm_per_V": {"r²SCAN+rVV10": 4.51, "r²SCAN": 4.36, "PBEsol": 5.1, "LDA": 5.09, "HSE06": 4.47}, "e31f_C_per_m2": {"r²SCAN+rVV10": -1.06, "r²SCAN": -1.01, "PBEsol": -1.15, "LDA": -1.2, "HSE06": -1.05}, "thickness_coupling_kt2_percent": {"r²SCAN+rVV10": 6.1, "r²SCAN": 5.7, "PBEsol": 6.7, "LDA": 7.1, "HSE06": 6.1}, "C33_GPa": {"r²SCAN+rVV10": 324, "r²SCAN": 323, "PBEsol": 300, "LDA": 315, "HSE06": 323}, "C11_GPa": {"r²SCAN+rVV10": 323, "r²SCAN": 322, "PBEsol": 301, "LDA": 316, "HSE06": 324}, "C12_GPa": {"r²SCAN+rVV10": 135, "r²SCAN": 132, "PBEsol": 130, "LDA": 138, "HSE06": 133}, "C13_GPa": {"r²SCAN+rVV10": 107, "r²SCAN": 104, "PBEsol": 105, "LDA": 111, "HSE06": 107}, "C44_GPa": {"r²SCAN+rVV10": 88, "r²SCAN": 89, "PBEsol": 81, "LDA": 84, "HSE06": 90}, "sound_speed_along_c_km_per_s": {"r²SCAN+rVV10": 9.09, "r²SCAN": 9.07, "PBEsol": 8.8, "LDA": 8.92, "HSE06": 9.08}, "gap_eV": {"r²SCAN+rVV10": 2.71, "r²SCAN": 2.72, "PBEsol": 2.14, "LDA": 2.27, "HSE06": 3.51}, "lattice_constants_A": {"r²SCAN+rVV10": [3.209, 5.141], "r²SCAN": [3.214, 5.15], "PBEsol": [3.215, 5.145], "LDA": [3.19, 5.105], "HSE06": [3.211, 5.136]}, "what_explains_them_in_r²SCAN+rVV10": {"c_over_a": 1.602, "mean_u": 0.3821, "least_and_most_buckling_of_a_column_A": [0.26, 0.73], "volume_per_cation_site_A3": 22.93, "density_g_per_cm3": 4.174, "by_element": {"Al": {"coordination": 4.0, "bond_A": 1.907, "bader_charge_e": 2.49, "born_charge_11_33_e": [2.59, 2.71], "shift_against_N_pm_per_MV_per_cm": 0.25, "shift_against_N_pm_per_percent_of_strain": 0.79}, "In": {"coordination": 4.0, "bond_A": 2.133, "bader_charge_e": 1.54, "born_charge_11_33_e": [2.72, 2.95], "shift_against_N_pm_per_MV_per_cm": 0.39, "shift_against_N_pm_per_percent_of_strain": 1.92}, "La": {"coordination": 4.0, "bond_A": 2.31, "bader_charge_e": 1.79, "born_charge_11_33_e": [3.8, 3.82], "shift_against_N_pm_per_MV_per_cm": 0.39, "shift_against_N_pm_per_percent_of_strain": 2.08}, "N": {"coordination": 3.6, "bond_A": 1.921, "bader_charge_e": -2.35, "born_charge_11_33_e": [-2.7, -2.83]}}, "largest_shear_stress_that_the_held_shape_leaves_GPa": 0.4, "effective_polar_frequency_11_33_per_cm": [569, 522], "ions'_part_of_the_permittivity_33": {"linear": 6.44, "between fields of ±1 MV/cm": 6.44}, "with_the_ions_clamped": {"e33_C_per_m2": -0.57, "C33_GPa": 419}, "ions'_part_of_e33_C_per_m2": {"linear": 2.03, "between strains of ±0.5%": 2.03}}}}, "changes": {"from": "AlN, stress-free", "the wurtzite phase's static permittivity along c": {"r²SCAN+rVV10": 2.32, "r²SCAN": 2.34, "PBEsol": 2.44, "LDA": 2.41, "HSE06": 2.11, "methods_agree_on_the_sign": "yes"}, "the wurtzite phase's e33, in C/m²": {"r²SCAN+rVV10": -0.05, "r²SCAN": -0.05, "PBEsol": -0.06, "LDA": -0.04, "HSE06": -0.09, "methods_agree_on_the_sign": "yes"}, "the wurtzite phase's d33 with its plane clamped, in pm/V": {"r²SCAN+rVV10": 0.59, "r²SCAN": 0.55, "PBEsol": 0.62, "LDA": 0.66, "HSE06": 0.45, "methods_agree_on_the_sign": "yes"}, "the wurtzite phase's thickness coupling kt², in %": {"r²SCAN+rVV10": -0.7, "r²SCAN": -0.7, "PBEsol": -0.9, "LDA": -0.8, "HSE06": -1.0, "methods_agree_on_the_sign": "yes"}, "the wurtzite phase's C33, in GPa": {"r²SCAN+rVV10": -60, "r²SCAN": -61, "PBEsol": -54, "LDA": -56, "HSE06": -58, "methods_agree_on_the_sign": "yes"}}, "r²SCAN+rVV10_structure_of_the_wurtzite_phase": {"cell_A": [[9.628, 0.0, 0.0], [0.0, 11.118, 0.0], [0.0, 0.0, 10.283]], "fractional_positions": {"Al": "0.0018 0.0010 0.9987; 0.1623 0.2455 0.9978; 0.9962 0.1593 0.2460; 0.1626 0.4051 0.2393; 0.9931 0.0003 0.4993; 0.1531 0.2482 0.4944; 0.9991 0.1649 0.7492; 0.1584 0.4092 0.7591; 0.0088 0.5056 0.9939; 0.1587 0.7567 0.9987; 0.0061 0.6790 0.2447; 0.1599 0.9278 0.2454; 0.9961 0.5001 0.5116; 0.1564 0.7622 0.5062; 0.9976 0.6694 0.7523; 0.1593 0.9235 0.7537; 0.3287 0.0020 0.9996; 0.5001 0.2459 0.0023; 0.3287 0.1724 0.2439; 0.5080 0.3948 0.2394; 0.5113 0.2434 0.4909; 0.3295 0.1642 0.7499; 0.3304 0.4855 0.0044; 0.4971 0.7566 0.9900; 0.4980 0.9303 0.2504; 0.5061 0.7604 0.5210; 0.5003 0.9247 0.7519; 0.8341 0.2473 0.9912; 0.6713 0.1568 0.2521; 0.6748 0.9971 0.4990; 0.8336 0.2466 0.5122; 0.6682 0.1624 0.7455; 0.8399 0.4163 0.7513; 0.6650 0.4988 0.9909; 0.8426 0.7523 0.9928; 0.8432 0.9197 0.2516; 0.6756 0.4979 0.5208; 0.8359 0.7490 0.5126; 0.6735 0.6726 0.7532; 0.8379 0.9176 0.7470", "In": "0.3309 0.0042 0.4957; 0.5031 0.4032 0.7547; 0.3262 0.6734 0.7539; 0.6690 0.9997 0.0011", "La": "0.3258 0.6648 0.2411; 0.3338 0.4912 0.4904; 0.8435 0.4131 0.2553; 0.6644 0.6775 0.2532", "N": "0.9987 0.0034 0.1856; 0.1556 0.2426 0.1840; 0.9918 0.1628 0.4375; 0.1251 0.4031 0.4216; 0.9982 0.0041 0.6861; 0.1632 0.2480 0.6862; 0.0002 0.1640 0.9347; 0.1633 0.4089 0.9425; 0.0380 0.5239 0.1744; 0.1460 0.7752 0.1788; 0.9983 0.6648 0.4395; 0.1460 0.9174 0.4306; 0.0051 0.5029 0.6980; 0.1436 0.7655 0.6903; 0.0030 0.6678 0.9344; 0.1654 0.9206 0.9395; 0.3288 0.0081 0.1929; 0.5061 0.2316 0.1879; 0.3304 0.1914 0.4296; 0.5438 0.4015 0.4262; 0.3284 0.9996 0.7033; 0.4990 0.2264 0.6761; 0.3317 0.1681 0.9396; 0.4984 0.4105 0.9564; 0.3366 0.4560 0.1904; 0.4935 0.7868 0.1652; 0.3331 0.7008 0.4755; 0.5178 0.9133 0.4363; 0.3160 0.4892 0.7102; 0.5154 0.7630 0.7035; 0.3279 0.6612 0.9696; 0.4831 0.9177 0.9319; 0.6724 0.9950 0.2088; 0.8313 0.2213 0.1743; 0.6758 0.1609 0.4408; 0.8351 0.4142 0.4843; 0.6710 0.9986 0.6895; 0.8339 0.2473 0.6973; 0.6642 0.1809 0.9283; 0.8399 0.4178 0.9445; 0.6450 0.4891 0.1682; 0.8585 0.7659 0.1756; 0.6660 0.6645 0.4830; 0.8353 0.9101 0.4419; 0.6798 0.5066 0.7050; 0.8376 0.7528 0.6963; 0.6689 0.6706 0.9438; 0.8506 0.9124 0.9302"}}, "run_times": ["one phase's search with PET-MAD, and its r²SCAN+rVV10 relaxations in our DFT code, 2 runs (96 atoms): 119 to 155 s each on 8 vCPUs (AMD EPYC, Intel Xeon).", "r²SCAN+rVV10 relaxations and responses to fields and strains, for 1 phase, in our DFT code (96 atoms): 707 s on 16 vCPUs (AMD EPYC).", "the phases relaxed again in r²SCAN, in our DFT code, with steps from PET-MAD (96 atoms): 56 s on 8 vCPUs (Intel Xeon).", "r²SCAN relaxations and responses to fields and strains, for 1 phase, in our DFT code (96 atoms): 985 s on 16 vCPUs (Intel Xeon).", "the phases relaxed again in PBEsol, in our DFT code, with steps from PET-MAD (96 atoms): 33 s on 8 vCPUs (AMD EPYC).", "PBEsol relaxations and responses to fields and strains, for 1 phase, in our DFT code (96 atoms): 1,122 s on 16 vCPUs (Intel Xeon).", "the phases relaxed again in LDA, in our DFT code, with steps from PET-MAD (96 atoms): 37 s on 8 vCPUs (AMD EPYC).", "LDA relaxations and responses to fields and strains, for 1 phase, in our DFT code (96 atoms): 807 s on 16 vCPUs (Intel Xeon).", "HSE06 relaxations and responses to fields and strains, for 1 phase, in our DFT code (96 atoms): 5,913 s on 16 vCPUs (Intel Xeon)."]}